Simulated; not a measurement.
{"formula": "FeZrTe2", "space_group": "Pmna", "property": "Bader charges", "method": {"name": "r²SCAN+rVV10, with Bader's analysis of the density", "program": "our DFT code", "known_error": "In our tests on over 100 crystals, our DFT code's and VASP's mean charges of an element differed by 0.01 e in the median, and by about 0.3 e at most, in perchlorates, where our DFT code's match a calculation with all the electrons."}, "notes": ["Sites are numbered by element in the order of the structure's list, and are given only where an element's atoms differ by 0.05 e or more.", "A Bader charge is not an oxidation state: in a salt it's usually smaller, and in an alloy it also counts how the atoms share the space.", "Our own script averages the atoms' charges, and gives any maximum of the density on a bond between two like atoms of a non-metal or metalloid to those atoms.", "Electrons between the atoms, as in an electride, count as an atom's unless the density has a maximum there.", "The values leave out spin–orbit coupling.", "The remaining notes are on the crystal's structure and ground state.", "r²SCAN+rVV10 can give a metal moments that are too large, or that the real one lacks, and can choose the wrong order.", "r²SCAN puts the magnetic metals Cr, Fe and Co too low in energy beside many of their compounds, so this crystal's energy above the hull may be too high."], "structure": {"cell": {"a": 8.321, "b": 7.412, "c": 6.651}, "sites": [["Fe", "4h", 0, 0.1449, 0.1494], ["Zr", "4e", 0.2791, 0, 0], ["Te", "4g", 0.25, 0.3303, 0.25], ["Te", "4h", 0, 0.2067, 0.7574]], "relaxed_in": "r²SCAN+rVV10", "starting_structure": "a calculated one from the Alexandria database"}, "values": {"mean_charges_e": {"Fe": 0.12, "Zr": 1.44, "Te": -0.78}, "charges_of_unlike_sites_e": {"Te1": -0.73, "Te2": -0.83}, "mean_basin_volumes_Å3": {"Fe": 13.9, "Zr": 15.3, "Te": 36.7}}, "ground_state": {"method": "r²SCAN+rVV10", "program": "our DFT code", "energy_above_hull_meV_per_atom": 171, "magnetic_order": "antiferromagnetic"}, "run_times": {"this_property": ["Our DFT code, r²SCAN+rVV10 single point with Bader charges (32 atoms, 120 k-points, spin-polarised): 6.7 min on 16 vCPUs (Intel Xeon)."]}}